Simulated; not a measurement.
{"formula": "Pr2O2S", "space_group": "P-3m1", "property": "elastic stiffness", "method": {"name": "r²SCAN, from the stresses under strains of about 1% with the atoms relaxed, at 0 K", "program": "our DFT code", "known_error": "In our tests of r²SCAN on semiconductors and insulators without moments, the bulk modulus was typically 6% from the measured one (167 crystals), and the shear modulus 4%, mostly too high (57)."}, "notes": ["The constants are the independent ones, in Voigt's notation, with x along a and y in the plane of a and b.", "The first three moduli are a polycrystal's, as Hill's means of Reuss's and Voigt's bounds, and they give the sound speeds and the Debye temperature. The hydrostatic bulk modulus is a single crystal's, in the limit of zero pressure. The minimum conductivity is Cahill's estimate of what vibrations alone would carry in the same solid fully disordered, at high temperature, and isn't the crystal's.", "An elastically stable crystal can still have unstable vibrations.", "With 4f held in the core, any softening from those electrons' order or their response to a strain is left out. In our tests on 19 such crystals of trivalent lanthanides, eight of them elements, the bulk modulus was typically 4% from the measured one.", "The remaining notes are on the crystal's structure and ground state.", "Pr is calculated as trivalent, with its 4f electrons held in the core, so their moment and levels are left out. Its PAW file is pslibrary's, regenerated with an added f projector that was set by agreement with VASP.", "Pr's filled 4f level can really lie above the anions' bands, and narrow the gap greatly.", "The gap in r²SCAN is usually too narrow, unless a real 4f level lies inside it."], "values": {"bulk_modulus_GPa": 112, "shear_modulus_GPa": 57.6, "young_modulus_GPa": 147, "poisson_ratio": 0.28, "elastically_stable": true, "elastic_constants_GPa": {"C11": 185, "C12": 84.2, "C13": 73.1, "C33": 175, "C44": 67.6, "C14": -0.7}, "density_g_per_cm3": 5.97, "hydrostatic_bulk_modulus_GPa": 111, "bulk_modulus_bounds_GPa": [111, 112], "shear_modulus_bounds_GPa": [57.1, 58.1], "universal_anisotropy_index": 0.09, "bulk_over_shear_modulus": 1.94, "young_moduli_along_x_y_z_GPa": [136, 136, 135], "linear_compressibilities_along_x_y_z_per_TPa": [2.79, 2.79, 3.38], "longitudinal_sound_speed_km_per_s": 5.62, "transverse_sound_speed_km_per_s": 3.11, "mean_sound_speed_km_per_s": 3.46, "debye_temperature_K": 385, "minimum_lattice_thermal_conductivity_W_per_m_K": 0.92}, "measured": ["Measured: density 6.16 g/cm³ (hexagonal).", "Measured: density 6.21 g/cm³ (293 K)."], "structure": {"cell": {"a": 4.014, "c": 6.896}, "sites": [["Pr", "2d", "1/3", "2/3", 0.2803], ["O", "2d", "1/3", "2/3", 0.629], ["S", "1a", 0, 0, 0]], "relaxed_in": "r²SCAN", "starting_structure": "a calculated one from the Materials Project"}, "ground_state": {"method": "r²SCAN", "program": "our DFT code", "energy_above_hull_meV_per_atom": 0, "magnetic_order_without_4f_moments": "none"}, "run_times": {"this_property": ["Our DFT code, r²SCAN relaxation in a fixed cell for the elastic constants, 4 runs (5 atoms, 243 k-points, 4 steps): 11 to 21 s each on 4 vCPUs (AMD EPYC), summing to 56 s."]}}